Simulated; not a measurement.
{"formula": "CuCd(SeO3)2", "space_group": "P2_1/c", "property": "the gap in a hybrid made for molecules, with unscreened exchange at long range", "method": {"name": "a long-range corrected hybrid, starting from the crystal as relaxed in r²SCAN", "program": "dft", "settings": {"hybrid": "LC-wPBE"}, "run_in": "LC-ωPBE", "as_run": ["The DFT code calculated the crystal as relaxed in r²SCAN, with no atom moved and in its magnetic order, in LC-ωPBE, which has no exact exchange at short range and 100% at long range, on PBE."], "in_general": "CAM-B3LYP (Yanai et al., 2004) and LC-ωPBE (Vydrov and Scuseria, 2006) lack a crystal's screening. Spin–orbit coupling and zero-point motion are left out. Allowing for those, in our tests CAM-B3LYP's gaps were 1 to 3 eV too wide in semiconductors and main-group oxides, and LC-ωPBE's 4 to 5, reaching 5 and 7 with partly filled d shells. CAM-B3LYP was within about 1 eV in alkali halides and alkaline-earth fluorides. The DFT code gives the levels and the moments. Our own scripts find the band edges, taking levels between the k-mesh's points from a like hybrid of shorter range."}, "notes": ["The DFT code calculated the crystal as relaxed in r²SCAN, with no atom moved and in its magnetic order, in LC-ωPBE, which has no exact exchange at short range and 100% at long range, on PBE."], "values": {"band_gap_by_LC-ωPBE_in_eV": 9.23}, "structure": {"cell": {"a": 7.495, "b": 10.497, "c": 7.285, "beta": 93.77}, "sites": [["Cu", "4e", 0.1842, 0.0837, 0.4755], ["Cd", "4e", 0.241, 0.0466, 0.0173], ["Se", "4e", 0.0657, 0.7217, 0.7471], ["Se", "4e", 0.4437, 0.6044, 0.1962], ["O", "4e", 0.0417, 0.6244, 0.9314], ["O", "4e", 0.0422, 0.6135, 0.5718], ["O", "4e", 0.141, 0.2063, 0.2726], ["O", "4e", 0.2842, 0.0134, 0.7101], ["O", "4e", 0.3678, 0.012, 0.3315], ["O", "4e", 0.4797, 0.633, 0.4236]], "relaxed_in": "r²SCAN", "starting_structure": "a measured one from the Crystallography Open Database"}, "notes_on_the_results": {"notes": ["Band gap (LC-ωPBE): 9.23 eV, direct. That is in the zone of the magnetic cell, which is twice as large as the crystal's primitive cell and folds its bands. r²SCAN's own gap is 1.74 eV, and direct.", "Moments in LC-ωPBE: Cu 0.75 (0.68 before) μB, with a net moment of 0.00 μB per formula unit."]}, "run_times": {"this_calculation": ["LC-ωPBE single point (80 atoms, 4 k-points, spin-polarised): 17 min on 32 vCPUs (AMD EPYC).", "The DFT code, double-range-separated hybrid single point with band energies (80 atoms, 4 k-points, bands at 1 k-point, spin-polarised): 3.4 h on 32 vCPUs (Intel Xeon).", "Together these used 117 vCPU-hours."]}}